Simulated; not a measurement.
{"title": "Selective deposition: binding and first reactions of ethanedithiol [1,2-ethanedithiol] on bare Mo(110)", "notation": "A star marks what is bound to the surface.", "series": [{"series": "Selective deposition: ethanedithiol [1,2-ethanedithiol] on each surface", "what_changes": "the surface"}, {"series": "Selective deposition: each inhibitor on bare Mo(110)", "what_changes": "the inhibitor"}], "method": {"slab": "The slab was cut from the bulk crystal, with 4 atomic layers. The lowest 2 are held at the bulk's places. For this record DFT relaxed all but the 32 held atoms of the slab's 64 (Mo₆₄), in a periodic cell of 10.89 by 10.89 Å at 109° (1.12 nm²) that is 25 Å high.", "dft": "Plane-wave PAW DFT in our DFT code, with a cutoff of 510 eV (around which the plane waves fade out), a 3×3 mesh of k-points centred on Γ, Gaussian smearing of 0.2 eV and a dipole correction. Each gas is one molecule in a box, at the same cutoff. Structures were converged on r²SCAN+rVV10's own forces, to 0.03 eV/Å unless a doubt says otherwise, by our optimiser, in which a learned potential only chooses the next point. Each energy is then a single point with a search for lower electronic states, magnetic ones included. The values in optB88-vdW, rev-vdW-DF2 and RPBE are such single points on r²SCAN+rVV10's structures, and not those methods' own minima or saddles. RPBE has no dispersion term, so can put a state that dispersion binds, as it does a large adsorbed molecule, far too high. VASP 6.6.1 repeated r²SCAN+rVV10's single points, with its own PAW datasets and a cutoff of 600 eV.", "search_for_poses": "Poses of the whole molecule were proposed by the learned potential PET-MAD-S 1.6.0 and another learned potential, from 240 starts and by brief heating. DFT relaxed 6 of the lowest. The bound state is the lowest that stayed whole, of those and of the reactions' own starts, and a lower one may exist.", "search_for_reactions": "The sorts of reaction were chosen by rule, from the molecule's groups and the face's sites. Each was searched with the potential PET-MAD (PET-MAD-S 1.6, learned from r²SCAN without spin), with D3(BJ) added, from many docked starts at a few sites of each kind and from the lowest poses, by climbing from half-made bonds and by driving them. DFT followed the likeliest paths of the likeliest sorts, going by their tops and by how firmly their products are held. A product is its own path's, and a lower one may lie at another site. A saddle has a negative curvature in DFT, and was followed down on both sides. No barrier was searched for between the gas, the bound state and a path's own start. A lower path, or another reaction altogether, may exist.", "warnings": "The optimiser's points go through the program's interface for dynamics, which can warn of a trajectory's energy whenever the search jumps to an unrelated structure. A real change of electronic state at a given structure shows against its single point, and is then listed as a doubt.", "states": "All of these are r²SCAN+rVV10's, unless a key names another method. An atom's number is its place in the cell, and a bonded neighbour is any atom within about 1.3 times the sum of the covalent radii, which at a saddle can be a mere contact. Energies count from the surface before the step, with any arriving gas far away. An imaginary wavenumber is from DFT's curvature along a direction that the optimiser's model gave, so its size is a lower limit. Where a molecule has no bound empty level, its LUMO is a state of its box. A d band's centre is taken from 10 eV below the Fermi level to 5 eV above. The dipole is the whole cell's, and is positive where its positive end is on top. Lists of vibrations hold the other atoms still, and so can give a smaller imaginary one. Positions are those of the molecule and the atoms that hold it, with the vacuum along +z."}, "known_errors": ["This method's transition states missed our check against measurements: r²SCAN+rVV10 put 18 of 19, mostly of small molecules on silicon and metals, lower against the gas than experiments do, and was off by 0.38 eV on average (76% of their mean size, or 3.7 decades in a rate at 250 °C), and rev-vdW-DF2 by 0.30 eV (59%). A second check judged r²SCAN+rVV10's mean errors by pass marks that we fixed beforehand. Its measurements are mostly of small molecules, and its desorptions mostly of weakly bound ones, near 200 K. The 55 free-energy barriers to desorption from metals were 22% off, mostly too high, which passes, but is no better than guessing one value for all (rev-vdW-DF2 was 30% off, mostly too low, and misses). Without Au and Ag r²SCAN+rVV10's error is 32%, which would miss. The 31 on bare oxides and graphite were 18% off, which passes (rev-vdW-DF2 was 29% off, and misses). The 20 prefactors of desorption were 1.5 decades off, mostly too high, which only just passes, but is no better than guessing one value for all. The 16 free-energy barriers to a first reaction on metals were 26% off, mostly too low, which misses (rev-vdW-DF2 was 26% off, mostly too low, and misses). The 14 free-energy barriers to a layer's decomposition on metals were 51% off, mostly too high, which misses, and is no better than guessing one value for all (rev-vdW-DF2 was 50% off, and misses). The worst was four times too high, in a perfect layer that left its fragments no free site, and 3 more layers gave no value. The 10 chances that a precursor reacts at a collision were 4.2 decades off, too high in 8, which misses, and is no better than guessing one value for all (rev-vdW-DF2 was 4.0 decades off, too high in 8, and misses). About half of those references are our estimates from the dose that saturates a face, whereas the calculation is for its best site. The 12 chances that H₂ or CH₄ reacts at a collision with a metal were 1.6 decades off, too high in 12, which passes (rev-vdW-DF2 was 1.0 decades off, too high in 10, and passes). The 43 full layers' densities were 27% off, which misses. On metals the outcome was right for 42 of 43 molecules that react on heating, and 18 of 27 that leave whole, which misses. Another 5 of its slowest cases hadn't ended. No rate was checked for a precursor of Mo, Ru or Hf, on a native oxide, or for any precursor on a layer.", "In r²SCAN+rVV10, 39 bound states moved by 0.02 eV on average (1% of the binding), and by 0.2 eV at most. The tops of 34 fastest reactions moved by 0.11 eV (11% of the barrier): four were lower by 0.1 to 0.5 eV, and three were higher, the worst by 0.8 and 1.2 eV. Once a slower reaction's top fell by 0.5 eV, which made it the fastest. Both searches share their potentials and their rules for sites, so they can miss the same path.", "Outside the rates, energies are electronic ones, extrapolated to no smearing, with no zero-point, thermal or entropy terms and no spin–orbit coupling. They hold for this slab and coverage, and the slab's size wasn't varied for this case.", "The face is one ideal slab, without steps, defects or impurities other than any that its description names, and it carries one such molecule in each cell.", "These are calculated steps on ideal slabs, and no forecast of whether or where a film grows, even where the methods agree. A rule that we built on such steps called 22 of 50 published cases of selective deposition rightly (44%), where always saying “no selectivity” gets 25."], "binding": {"value": {"quantity": "adsorption energy, which is negative where it binds. With its sign turned it's the barrier to desorption, if none lies in the way of adsorption", "eV": {"r²SCAN+rVV10": -2.99, "optB88-vdW": -2.59, "rev-vdW-DF2": -2.72, "RPBE": -1.35, "r²SCAN+rVV10 in VASP": -2.98}, "agreement": "The slab's 3 methods with dispersion agree on the sign, and span 0.40 eV, or 13% of r²SCAN+rVV10's value. RPBE, without dispersion, has the same sign as r²SCAN+rVV10."}, "relaxed_poses_above_the_lowest_in_r²SCAN+rVV10_eV": "0.00 (it reacted), 0.08 (it reacted), 1.93 (it reacted), 3.05, 3.24, 3.35. These are the relaxations' own energies, before any search for a lower magnetic state.", "held_by": "4 bonds between its S and the face's Mo", "shortest_distances_Å": {"its S to the face's Mo": 2.39}, "its_most_stretched_bond": "C–S, by 4%", "states": {"the surface alone": {"bonded_neighbours_Å": {"Mo50": "10 Mo at 2.65 to 3.15", "Mo61": "10 Mo at 2.65 to 3.15"}, "bader_charges_e": {"Mo50": -0.07, "Mo61": -0.07}, "work_function_eV": 4.74, "d_band_centres_from_the_fermi_level_eV": {"Mo50": -0.34, "Mo61": -0.34}, "dipole_e_Å": 0.08}, "the free molecule": {"bonded_neighbours_Å": {"S65": "H69 1.34, C66 1.82", "S68": "H74 1.34, C67 1.82"}, "bader_charges_e": {"S65": 0.0, "S68": 0.0}, "homo_lumo_gap_eV": {"r²SCAN+rVV10": 5.4}}, "the bound molecule": {"bonded_neighbours_Å": {"Mo50": "S68 2.42, 10 Mo at 2.68 to 3.19", "Mo61": "S65 2.39, 10 Mo at 2.61 to 3.19", "S65": "H69 1.37, C66 1.84, Mo61 2.39, Mo57 2.47", "S68": "H74 1.36, C67 1.89, Mo50 2.42, Mo49 2.45"}, "bader_charges_e": {"Mo50": 0.12, "Mo61": 0.16, "S65": -0.25, "S68": -0.26, "sum over the atoms from the gas": -0.51}, "work_function_eV": 3.37, "dipole_e_Å": 0.91}}, "vibrations": {"method": "r²SCAN+rVV10, harmonic, with imaginary wavenumbers written as negative", "moving_atoms": "C2H6S2", "zero_point_energy_less_the_reactants_eV": 0.04, "wavenumbers_per_cm": [3098, 3061, 3031, 2967, 2414, 2385, 1438, 1410, 1276, 1241, 1160, 1128, 1042, 974, 954, 834, 784, 601, 549, 530, 520, 415, 296, 267, 248, 223, 190, 148, 99, 75]}, "positions_Å": "Mo49 3.66 5.11 12.69; Mo50 2.67 7.72 12.64; Mo57 -1.84 5.19 12.69; Mo61 0.94 5.05 12.57; S65 -0.30 5.15 14.62; C66 0.37 6.41 15.78; C67 1.83 6.17 16.08; S68 3.04 6.44 14.65; H69 -0.16 4.11 15.50; H70 -0.22 6.39 16.69; H71 0.21 7.38 15.28; H72 2.17 6.88 16.84; H73 2.01 5.15 16.44; H74 4.04 6.75 15.52"}, "reactions": [{"sort": "a reaction in which its S–C bond parts", "equation": "ethanedithiol → S* + C₂H₄* + S* + H* + H*", "reacting_bonds": {"where_the_path's_search_began": "as in a pose that reacted while it was relaxed", "bonds_to_break": ["S65–C66"], "pairs_that_the_search_drew_together": ["S65–Mo64", "C66–Mo56"], "bonds_free_to_break_or_stay": ["S65–H69"]}, "outcome": "One saddle was found on the path. The product has a lower form, which a learned potential found and DFT relaxed, and the way to it wasn't calculated. The reaction energy is that form's.", "doubts": ["Some of these results are doubtful; see the notes after them."], "values": [{"quantity": "energy of the highest saddle, from the reactants apart", "eV": {"r²SCAN+rVV10": -4.1, "optB88-vdW": -3.7, "rev-vdW-DF2": -3.8, "RPBE": -2.47, "r²SCAN+rVV10 in VASP": -4.09}, "agreement": "The slab's 3 methods with dispersion agree on the sign, and span 0.40 eV, or 10% of r²SCAN+rVV10's value. RPBE, without dispersion, has the same sign as r²SCAN+rVV10."}, {"quantity": "largest rise to a saddle on the path itself, between the two states that give it in r²SCAN+rVV10", "definition": "The energy of the saddle less that of intermediate 1.", "eV": {"r²SCAN+rVV10": 0.43, "optB88-vdW": 0.37, "rev-vdW-DF2": 0.37, "RPBE": 0.3, "r²SCAN+rVV10 in VASP": 0.43}, "agreement": "The slab's 3 methods with dispersion span 0.06 eV, or 14% of r²SCAN+rVV10's value."}, {"quantity": "reaction energy with all the products on the surface, from the reactants apart", "eV": {"r²SCAN+rVV10": -9.53, "optB88-vdW": -8.54, "rev-vdW-DF2": -8.75, "RPBE": -7.03}, "agreement": "The slab's 3 methods with dispersion agree on the sign, and span 0.99 eV, or 10% of r²SCAN+rVV10's value. RPBE, without dispersion, has the same sign as r²SCAN+rVV10."}], "notes": ["Where two minima follow each other on the path, the saddle between them wasn't located. They can differ in conformation or in bonding.", "VASP gave no energy for the settled product. Its self-consistent calculation didn't converge in its time."], "states": [{"state": "the path's start", "is": "a minimum", "energy_eV": -2.99, "lengths_Å": {"S65–C66": 1.85, "S65–Mo64": 3.95, "C66–Mo56": 3.51, "S65–H69": 1.37}, "other_bonds_since_the_reactants": "Mo49–S68, Mo51–S65, Mo52–S65 and Mo53–S68 formed"}, {"state": "intermediate 1", "is": "a minimum", "energy_eV": -4.53, "lengths_Å": {"S65–C66": 1.85, "S65–Mo64": 3.83, "C66–Mo56": 3.35, "S65–H69": 3.48}, "bonded_neighbours_Å": {"Mo56": "10 Mo at 2.63 to 3.14", "Mo64": "H69 2.05, 10 Mo at 2.64 to 3.15", "S65": "C66 1.85, Mo52 2.41, Mo51 2.50", "C66": "H71 1.09, H70 1.10, C67 1.51, S65 1.85", "H69": "Mo63 1.93, Mo59 2.00, Mo64 2.05"}, "bader_charges_e": {"Mo56": -0.01, "Mo64": 0.11, "S65": -0.53, "C66": -0.05, "H69": -0.5, "sum over the atoms from the gas": -1.28}, "work_function_eV": 3.76, "dipole_e_Å": 0.67, "other_bonds_since_the_reactants": "Mo49–S68, Mo51–S65, Mo52–S65, Mo53–S68, Mo59–H69, Mo63–H69 and Mo64–H69 formed"}, {"state": "the saddle", "is": "a saddle", "energy_eV": -4.1, "lengths_Å": {"S65–C66": 2.06, "S65–Mo64": 3.52, "C66–Mo56": 4.16, "S65–H69": 3.05}, "imaginary_wavenumber_per_cm": 333, "bonded_neighbours_Å": {"Mo56": "10 Mo at 2.63 to 3.14", "Mo64": "H69 2.07, 10 Mo at 2.64 to 3.16", "S65": "C66 2.06, Mo52 2.36, Mo51 2.42, Mo63 2.63", "C66": "H71 1.09, H70 1.09, C67 1.45, S65 2.06", "H69": "Mo63 1.93, Mo59 1.96, Mo64 2.07"}, "bader_charges_e": {"Mo56": -0.02, "Mo64": 0.12, "S65": -0.7, "C66": -0.03, "H69": -0.49, "sum over the atoms from the gas": -1.52}, "work_function_eV": 3.85, "dipole_e_Å": 0.61, "other_bonds_since_the_reactants": "Mo49–S68, Mo51–S65, Mo52–S65, Mo52–S68, Mo53–S68, Mo59–H69, Mo63–S65 and Mo63–H69 formed"}, {"state": "the path's end", "is": "a minimum", "energy_eV": -9.32, "lengths_Å": {"S65–C66": 3.68, "S65–Mo64": 3.48, "C66–Mo56": 2.25, "S65–H69": 2.89}, "bonded_neighbours_Å": {"Mo56": "C66 2.25, C67 2.26, 10 Mo at 2.67 to 3.23, S68 2.94", "Mo64": "H69 2.09, 10 Mo at 2.64 to 3.18", "S65": "Mo51 2.40, Mo63 2.40, Mo52 2.46", "C66": "H71 1.09, H70 1.12, C67 1.46, Mo56 2.25, Mo55 2.42", "H69": "Mo63 1.92, Mo59 1.94, Mo64 2.09"}, "bader_charges_e": {"Mo56": 0.47, "Mo64": 0.14, "S65": -0.84, "C66": -0.36, "H69": -0.47, "sum over the atoms from the gas": -3.32}, "work_function_eV": 4.58, "dipole_e_Å": 0.15, "other_bonds_since_the_reactants": "Mo49–S68, Mo49–H74, Mo50–H74, Mo51–S65, Mo52–S65, Mo52–S68, Mo53–S68, Mo55–C66 and 10 more formed, and C67–S68 and S68–H74 parted"}, {"state": "the settled product", "bonded_neighbours_Å": {"Mo56": "C66 2.25, C67 2.25, 10 Mo at 2.67 to 3.24, S68 3.00", "Mo64": "H69 1.92, 10 Mo at 2.66 to 3.16", "S65": "Mo63 2.37, Mo52 2.45, Mo51 2.50", "C66": "H71 1.09, H70 1.12, C67 1.46, Mo56 2.25, Mo55 2.42", "H69": "Mo64 1.92, Mo61 2.00, Mo60 2.03"}, "bader_charges_e": {"Mo56": 0.45, "Mo64": 0.24, "S65": -0.87, "C66": -0.36, "H69": -0.49}, "work_function_eV": 4.55, "dipole_e_Å": 0.16}], "vibrations_at_its_top": {"method": "r²SCAN+rVV10, harmonic, with imaginary wavenumbers written as negative", "moving_atoms": "C2H6S2", "zero_point_energy_less_the_reactants_eV": -0.1, "wavenumbers_per_cm": [3183, 3159, 3089, 3082, 2371, 1472, 1440, 1247, 1127, 1113, 1073, 1026, 1009, 997, 887, 865, 689, 686, 482, 466, 321, 288, 235, 220, 208, 180, 116, 79, 47, -337]}, "positions_Å": {"the saddle": "Mo49 3.59 5.12 12.67; Mo51 5.52 -0.04 12.66; Mo52 4.52 2.57 12.58; Mo53 6.35 5.11 12.63; Mo56 7.28 2.54 12.57; Mo59 10.87 0.00 12.61; Mo63 2.71 -0.01 12.65; Mo64 1.72 2.62 12.59; S65 4.31 1.10 14.42; C66 5.25 1.78 16.12; C67 5.22 3.22 16.29; S68 5.03 4.54 14.59; H69 1.35 0.90 13.68; H70 6.23 1.34 15.99; H71 4.64 1.24 16.84; H72 4.38 3.62 16.85; H73 6.17 3.67 16.56; H74 4.87 5.51 15.54", "the settled product": "Mo49 3.66 5.12 12.68; Mo50 6.33 -2.58 12.60; Mo51 5.43 -0.05 12.62; Mo52 4.51 2.57 12.63; Mo53 6.38 5.19 12.59; Mo55 8.15 0.03 12.61; Mo56 7.30 2.57 12.78; Mo60 9.96 2.57 12.65; Mo61 0.94 5.14 12.64; Mo63 2.67 -0.02 12.60; Mo64 1.81 2.56 12.62; S65 3.93 0.94 14.37; C66 7.71 1.33 14.61; C67 8.58 2.51 14.63; S68 5.27 4.09 14.38; H69 0.53 3.50 13.71; H70 8.27 0.35 14.72; H71 6.83 1.31 15.24; H72 8.31 3.33 15.28; H73 9.66 2.26 14.75; H74 2.35 6.05 13.77"}, "notes_on_the_results": {"doubts": ["By the path's end, Mo49–S68, Mo49–H74, Mo50–H74, Mo52–S68, Mo53–S68, Mo56–C67, Mo56–S68, Mo60–C67 and 1 more formed, and C67–S68 and S68–H74 parted too. The energies include that."]}}, {"sort": "scission of its S–H bond", "equation": "ethanedithiol → C₂H₅S₂* + H*, by S–H scission", "reacting_bonds": {"where_the_path's_search_began": "over one Mo atom", "bonds_to_break": ["S65–H69"], "pairs_that_the_search_drew_together": ["H69–Mo61", "S65–Mo61"]}, "outcome": "One saddle was found on the path. The product has a lower form, which a learned potential found and DFT relaxed, and the way to it wasn't calculated. The reaction energy is that form's.", "values": [{"quantity": "barrier, from the bound molecule to the highest saddle", "eV": {"r²SCAN+rVV10": 0.33, "optB88-vdW": 0.3, "rev-vdW-DF2": 0.3, "RPBE": 0.31, "r²SCAN+rVV10 in VASP": 0.32}, "agreement": "The slab's 3 methods with dispersion span 0.03 eV, or 9% of r²SCAN+rVV10's value."}, {"quantity": "energy of the highest saddle, from the reactants apart", "eV": {"r²SCAN+rVV10": -2.67, "optB88-vdW": -2.28, "rev-vdW-DF2": -2.42, "RPBE": -1.04, "r²SCAN+rVV10 in VASP": -2.66}, "agreement": "The slab's 3 methods with dispersion agree on the sign, and span 0.39 eV, or 15% of r²SCAN+rVV10's value. RPBE, without dispersion, has the same sign as r²SCAN+rVV10."}, {"quantity": "reaction energy with all the products on the surface, from the reactants apart", "eV": {"r²SCAN+rVV10": -4.87, "optB88-vdW": -4.29, "rev-vdW-DF2": -4.44, "RPBE": -3.03, "r²SCAN+rVV10 in VASP": -4.86}, "agreement": "The slab's 3 methods with dispersion agree on the sign, and span 0.58 eV, or 12% of r²SCAN+rVV10's value. RPBE, without dispersion, has the same sign as r²SCAN+rVV10."}], "notes": ["In the potential, 12 of the 21 paths that were found reached the product with no saddle."], "states": [{"state": "the saddle", "is": "a saddle", "energy_eV": -2.67, "lengths_Å": {"S65–H69": 1.41, "H69–Mo61": 2.42, "S65–Mo61": 2.5}, "imaginary_wavenumber_per_cm": 621, "bonded_neighbours_Å": {"Mo61": "S65 2.50, 10 Mo at 2.61 to 3.20", "S65": "H69 1.41, C66 1.86, Mo61 2.50, Mo57 2.50", "H69": "S65 1.41"}, "bader_charges_e": {"Mo61": 0.14, "S65": -0.3, "H69": 0.03, "sum over the atoms from the gas": -0.5}, "work_function_eV": 3.47, "dipole_e_Å": 0.84, "other_bonds_since_the_reactants": "Mo49–S68, Mo50–S68 and Mo57–S65 formed"}, {"state": "the settled product", "bonded_neighbours_Å": {"Mo61": "S65 2.49, 10 Mo at 2.61 to 3.18", "S65": "C66 1.88, Mo62 2.44, Mo57 2.48, Mo61 2.49", "H69": "Mo60 1.93, Mo59 2.03, Mo64 2.04"}, "bader_charges_e": {"Mo61": 0.19, "S65": -0.67, "H69": -0.51}, "work_function_eV": 3.6, "dipole_e_Å": 0.76}]}, {"sort": "scission of its C–S bond", "equation": "ethanedithiol → C₂H₅S* + S* + H*, in which further bonds part too", "reacting_bonds": {"where_the_path's_search_began": "over one Mo atom", "bonds_to_break": ["C67–S68"], "pairs_that_the_search_drew_together": ["C67–Mo52", "S68–Mo52"]}, "outcome": "One saddle was found on the path.", "doubts": ["Some of these results are doubtful; see the notes after them."], "values": [{"quantity": "barrier, from the bound molecule to the highest saddle", "eV": {"r²SCAN+rVV10": 0.45, "optB88-vdW": 0.5, "rev-vdW-DF2": 0.46, "RPBE": 0.56, "r²SCAN+rVV10 in VASP": 0.46}, "agreement": "The slab's 3 methods with dispersion span 0.05 eV, or 11% of r²SCAN+rVV10's value."}, {"quantity": "energy of the highest saddle, from the reactants apart", "eV": {"r²SCAN+rVV10": -2.54, "optB88-vdW": -2.09, "rev-vdW-DF2": -2.26, "RPBE": -0.79, "r²SCAN+rVV10 in VASP": -2.53}, "agreement": "The slab's 3 methods with dispersion agree on the sign, and span 0.45 eV, or 18% of r²SCAN+rVV10's value. RPBE, without dispersion, has the same sign as r²SCAN+rVV10."}, {"quantity": "reaction energy with all the products on the surface, from the reactants apart", "eV": {"r²SCAN+rVV10": -6.21, "optB88-vdW": -5.54, "rev-vdW-DF2": -5.7, "RPBE": -4.12, "r²SCAN+rVV10 in VASP": -6.21}, "agreement": "The slab's 3 methods with dispersion agree on the sign, and span 0.67 eV, or 11% of r²SCAN+rVV10's value. RPBE, without dispersion, has the same sign as r²SCAN+rVV10."}], "notes": ["In the potential, 2 of the 8 paths that were found reached the product with no saddle."], "states": [{"state": "the saddle", "is": "a saddle", "energy_eV": -2.54, "lengths_Å": {"C67–S68": 2.24, "C67–Mo52": 2.73, "S68–Mo52": 2.58}, "imaginary_wavenumber_per_cm": 346, "bonded_neighbours_Å": {"Mo52": "S68 2.58, 10 Mo at 2.67 to 3.18", "C67": "H73 1.09, H72 1.10, C66 1.49, S68 2.24", "S68": "H74 1.38, C67 2.24, Mo49 2.38, Mo64 2.38, Mo52 2.58"}, "bader_charges_e": {"Mo52": 0.21, "C67": -0.17, "S68": -0.52, "sum over the atoms from the gas": -0.93}, "work_function_eV": 3.61, "dipole_e_Å": 0.75, "other_bonds_since_the_reactants": "Mo49–S68, Mo53–S65, Mo56–S65 and Mo64–S68 formed"}, {"state": "the path's end", "is": "a minimum", "energy_eV": -6.21, "lengths_Å": {"C67–S68": 3.46, "C67–Mo52": 2.28, "S68–Mo52": 2.92}, "bonded_neighbours_Å": {"Mo52": "C67 2.28, 10 Mo at 2.62 to 3.22, S68 2.92", "C67": "H73 1.09, H72 1.13, C66 1.53, Mo52 2.28, Mo51 2.52", "S68": "Mo64 2.40, Mo49 2.40, Mo61 2.59, Mo52 2.92"}, "bader_charges_e": {"Mo52": 0.39, "C67": -0.36, "S68": -0.91, "sum over the atoms from the gas": -2.06}, "work_function_eV": 4.02, "dipole_e_Å": 0.5, "other_bonds_since_the_reactants": "Mo49–S68, Mo51–C67, Mo51–H72, Mo53–S65, Mo56–S65, Mo57–H74, Mo61–S68, Mo61–H74 and 2 more formed, and S68–H74 parted"}], "notes_on_the_results": {"doubts": ["By the path's end, Mo49–S68, Mo57–H74, Mo61–S68, Mo61–H74, Mo62–H74 and Mo64–S68 formed, and S68–H74 parted too. The energies include that.", "Another proposed path, which might be lower, came to nothing in DFT. It reacted in another way first."]}}, {"sort": "scission of one of its C–H bonds", "equation": "ethanedithiol → C₂H₅S₂* + H*, by C–H scission", "reacting_bonds": {"where_the_path's_search_began": "at a C bonded to one C, two H and one S, over one Mo atom", "bonds_to_break": ["C67–H73"], "pairs_that_the_search_drew_together": ["H73–Mo53", "C67–Mo53"]}, "outcome": "One saddle was found on the path. The product has a lower form, which a learned potential found and DFT relaxed, and the way to it wasn't calculated. The reaction energy is that form's.", "values": [{"quantity": "barrier, from the bound molecule to the highest saddle", "eV": {"r²SCAN+rVV10": 0.54, "optB88-vdW": 0.62, "rev-vdW-DF2": 0.52, "RPBE": 0.68, "r²SCAN+rVV10 in VASP": 0.53}, "agreement": "The slab's 3 methods with dispersion span 0.10 eV, or 19% of r²SCAN+rVV10's value."}, {"quantity": "energy of the highest saddle, from the reactants apart", "eV": {"r²SCAN+rVV10": -2.46, "optB88-vdW": -1.97, "rev-vdW-DF2": -2.2, "RPBE": -0.67, "r²SCAN+rVV10 in VASP": -2.45}, "agreement": "The slab's 3 methods with dispersion agree on the sign, and span 0.49 eV, or 20% of r²SCAN+rVV10's value. RPBE, without dispersion, has the same sign as r²SCAN+rVV10."}, {"quantity": "reaction energy with all the products on the surface, from the reactants apart", "eV": {"r²SCAN+rVV10": -3.66, "optB88-vdW": -3.12, "rev-vdW-DF2": -3.31, "RPBE": -1.78, "r²SCAN+rVV10 in VASP": -3.65}, "agreement": "The slab's 3 methods with dispersion agree on the sign, and span 0.54 eV, or 15% of r²SCAN+rVV10's value. RPBE, without dispersion, has the same sign as r²SCAN+rVV10."}], "notes": ["In the potential, 1 of the 24 paths that were found reached the product with no saddle."], "states": [{"state": "the saddle", "is": "a saddle", "energy_eV": -2.46, "lengths_Å": {"C67–H73": 1.43, "H73–Mo53": 1.86, "C67–Mo53": 2.45}, "imaginary_wavenumber_per_cm": 1054, "bonded_neighbours_Å": {"Mo53": "H73 1.86, C67 2.45, 10 Mo at 2.64 to 3.13, S68 2.80", "C67": "H72 1.09, C66 1.51, S68 1.83, Mo53 2.45", "H73": "Mo53 1.86"}, "bader_charges_e": {"Mo53": 0.22, "C67": -0.25, "H73": -0.12, "sum over the atoms from the gas": -0.87}, "work_function_eV": 3.55, "dipole_e_Å": 0.79, "other_bonds_since_the_reactants": "Mo49–S65, Mo52–S65, Mo53–S68, Mo54–S68 and Mo58–S68 formed"}, {"state": "the settled product", "bonded_neighbours_Å": {"Mo53": "C67 2.29, 10 Mo at 2.65 to 3.13, S68 2.83", "C67": "H72 1.09, C66 1.51, S68 1.79, Mo53 2.29", "H73": "Mo56 1.92, Mo60 2.03, Mo55 2.04"}, "bader_charges_e": {"Mo53": 0.28, "C67": -0.34, "H73": -0.5}, "work_function_eV": 3.68, "dipole_e_Å": 0.71}]}], "rates": {"about": "Rates are by transition-state theory, from each named method's energies on r²SCAN+rVV10's structures, with a value for each temperature. The spread is the range of the methods' logarithms. rev-vdW-DF2 and optB88-vdW are close kin, so their agreement shows little. Gases are ideal, with their translation, rigid rotation, symmetry number and spin. Calculated vibrations are r²SCAN+rVV10's harmonic ones, of the whole molecule and of the surface's light atoms that it engages. A small imaginary one counts as real, and any under 50 cm⁻¹ is raised to that. Estimated vibrations come from a rule of ours, which turns a gas's rigid motions into soft vibrations and is fitted to calculated ones, so their prefactors are only typical ones. On 919 calculated states, most of them outside that fit, it misses the free energy's thermal part by 12% on average (about 13-fold in a rate at 280 °C), and by far more with bulky ligands, so it's shifted to match a like calculated state where there is one. Every site is taken to cover 0.2 nm², to match the calculated one, to ignore its neighbours and to trap each molecule that strikes it while it's empty. Desorption follows from that by detailed balance. “At once” marks a constant over kT/h, about 10¹³ s⁻¹, where this theory fails and no spread is given. A reaction's rate is how fast an unreacted site is converted for good, if that were its only reaction. A product can fall back until its by-product leaves, or until a further step uses it up, which is assumed to take a second. Only the time that a site spends unreacted is counted, so a rate can exceed that step's. An H atom that splits off an arriving molecule on a metal is assumed not to return. The rate includes the wait for a molecule, so it can't exceed the collisions, and methods that all reach that limit may still differ on the barrier. Tunnelling, other conformers and a weakly bound molecule's free gliding are left out, so the spread isn't the whole error. These are single steps on an ideal face, and not rates of growth.", "celsius": [150, 250, 350, 450], "gas_pressure_Pa": 10, "log10_collisions_with_a_site_per_second": [4.4, 4.4, 4.3, 4.3], "the_whole_molecule": {"vibrations": "calculated", "entropy_of_adsorption_J_per_mol_K_at_250_C_and_1_bar": -211, "desorption": {"log10_prefactor_per_second_at_250_C": 19.2, "arrhenius_activation_energy_eV_at_250_C": {"r²SCAN+rVV10": 2.92, "rev-vdW-DF2": 2.65, "optB88-vdW": 2.52}, "log10_rate_constant_per_second": {"r²SCAN+rVV10": [-15.6, -8.9, -4.4, -1.2], "rev-vdW-DF2": [-12.4, -6.3, -2.2, 0.7], "optB88-vdW": [-10.8, -5.0, -1.2, 1.6], "spread": [4.8, 3.9, 3.2, 2.8]}}, "log10_share_of_sites_taken_if_it_did_not_react": {"r²SCAN+rVV10": [0.0, 0.0, 0.0, 0.0], "rev-vdW-DF2": [0.0, 0.0, 0.0, 0.0], "optB88-vdW": [0.0, 0.0, 0.0, 0.0], "spread": [0.0, 0.0, 0.0, 0.0]}}, "reactions": [{"equation": "ethanedithiol → S* + C₂H₄* + S* + H* + H*", "vibrations": "calculated", "over_its_transition_state_from_the_bound_molecule": {"log10_rate_constant_per_second": {"r²SCAN+rVV10": ["at once", "at once", "at once", "at once"], "rev-vdW-DF2": ["at once", "at once", "at once", "at once"], "optB88-vdW": ["at once", "at once", "at once", "at once"]}}, "log10_reverse_rate_constant_per_second": {"r²SCAN+rVV10": [-52.2, -39.5, -30.9, -24.7], "rev-vdW-DF2": [-46.5, -34.9, -27.1, -21.4], "optB88-vdW": [-45.2, -33.9, -26.2, -20.6], "spread": [7.0, 5.6, 4.7, 4.1]}, "log10_chance_that_a_colliding_molecule_reacts_before_it_leaves": {"r²SCAN+rVV10": [0.0, 0.0, 0.0, 0.0], "rev-vdW-DF2": [0.0, 0.0, 0.0, 0.0], "optB88-vdW": [0.0, 0.0, 0.0, 0.0], "spread": [0.0, 0.0, 0.0, 0.0]}, "log10_rate_per_site_per_second_if_it_were_the_only_reaction": {"r²SCAN+rVV10": [4.4, 4.4, 4.3, 4.3], "rev-vdW-DF2": [4.4, 4.4, 4.3, 4.3], "optB88-vdW": [4.4, 4.4, 4.3, 4.3], "spread": [0.0, 0.0, 0.0, 0.0]}}, {"equation": "ethanedithiol → C₂H₅S₂* + H*, by S–H scission", "vibrations": "calculated and estimated", "over_its_transition_state_from_the_bound_molecule": {"log10_prefactor_per_second_at_250_C": 14.0, "log10_rate_constant_per_second": {"r²SCAN+rVV10": [10.5, 11.2, 11.6, 12.0], "rev-vdW-DF2": [10.9, 11.5, 11.9, 12.2], "optB88-vdW": [10.8, 11.4, 11.8, 12.2], "spread": [0.4, 0.3, 0.3, 0.2]}}, "log10_rate_per_site_per_second_if_it_were_the_only_reaction": {"r²SCAN+rVV10": [4.4, 4.4, 4.3, 4.3], "rev-vdW-DF2": [4.4, 4.4, 4.3, 4.3], "optB88-vdW": [4.4, 4.4, 4.3, 4.3], "spread": [0.0, 0.0, 0.0, 0.0]}}, {"equation": "ethanedithiol → C₂H₅S* + S* + H*, in which further bonds part too", "vibrations": "calculated and estimated", "over_its_transition_state_from_the_bound_molecule": {"log10_prefactor_per_second_at_250_C": 14.0, "log10_rate_constant_per_second": {"r²SCAN+rVV10": [9.0, 10.0, 10.6, 11.1], "rev-vdW-DF2": [8.9, 9.9, 10.6, 11.1], "optB88-vdW": [8.5, 9.5, 10.3, 10.8], "spread": [0.5, 0.5, 0.3, 0.3]}}, "log10_rate_per_site_per_second_if_it_were_the_only_reaction": {"r²SCAN+rVV10": [4.4, 4.4, 4.3, 4.3], "rev-vdW-DF2": [4.4, 4.4, 4.3, 4.3], "optB88-vdW": [4.4, 4.4, 4.3, 4.3], "spread": [0.0, 0.0, 0.0, 0.0]}}, {"equation": "ethanedithiol → C₂H₅S₂* + H*, by C–H scission", "vibrations": "calculated and estimated", "over_its_transition_state_from_the_bound_molecule": {"log10_prefactor_per_second_at_250_C": 14.0, "log10_rate_constant_per_second": {"r²SCAN+rVV10": [8.7, 9.7, 10.4, 10.9], "rev-vdW-DF2": [8.9, 9.9, 10.5, 11.0], "optB88-vdW": [7.7, 8.9, 9.7, 10.3], "spread": [1.2, 1.0, 0.8, 0.7]}}, "log10_rate_per_site_per_second_if_it_were_the_only_reaction": {"r²SCAN+rVV10": [4.4, 4.4, 4.3, 4.3], "rev-vdW-DF2": [4.4, 4.4, 4.3, 4.3], "optB88-vdW": [4.4, 4.4, 4.3, 4.3], "spread": [0.0, 0.0, 0.0, 0.0]}}]}, "run_times": ["relaxations with a learned potential, and not DFT, 2 runs (74 atoms): 3 to 31 s each on one shared H100.", "anneals by molecular dynamics, and relaxations with a learned potential, and not DFT, 5 runs (74 atoms): 43 to 89 s each on one shared H100.", "search for poses with the learned potential PET-MAD-S 1.6.0 and D3 (74 atoms): 715 s on 16 vCPUs (AMD EPYC).", "r²SCAN+rVV10 relaxation in our DFT code, with the learned potential PET-MAD choosing the steps, 11 runs (64 to 74 atoms): 94 to 1,537 s each on 16 vCPUs (AMD EPYC, Intel Xeon).", "r²SCAN+rVV10 single point in our DFT code, with a search for lower electronic states, 19 runs (64 to 74 atoms): 466 to 1,920 s each on 16 vCPUs (AMD EPYC, Intel Xeon).", "r²SCAN+rVV10 relaxation of a molecule in our DFT code, with the learned potential PET-MAD choosing the steps (10 atoms): 45 s on 8 vCPUs (Intel Xeon).", "r²SCAN+rVV10 single point of a molecule in our DFT code, with a search for lower electronic states (10 atoms): 73 s on 8 vCPUs (Intel Xeon).", "search for the step's paths with the learned potential PET-MAD and D3(BJ), 3 runs (74 atoms): 934 to 1,731 s each on 16 vCPUs (AMD EPYC).", "r²SCAN+rVV10 search for saddles and their ends in our DFT code, with the learned potential PET-MAD choosing the steps, 4 runs (74 atoms): 2,076 to 11,524 s each on 32 vCPUs (AMD EPYC, Intel Xeon).", "rev-vdW-DF2 single point in our DFT code, with a search for lower electronic states, 5 runs (64 to 74 atoms): 265 to 901 s each on 16 vCPUs (AMD EPYC, Intel Xeon).", "optB88-vdW single point in our DFT code, with a search for lower electronic states, 5 runs (64 to 74 atoms): 264 to 971 s each on 16 vCPUs (AMD EPYC, Intel Xeon).", "RPBE single point in our DFT code, with a search for lower electronic states, 5 runs (64 to 74 atoms): 277 to 1,607 s each on 16 vCPUs (AMD EPYC, Intel Xeon).", "rev-vdW-DF2 single point of a molecule in our DFT code, with a search for lower electronic states (10 atoms): 28 s on 8 vCPUs (Intel Xeon).", "optB88-vdW single point of a molecule in our DFT code, with a search for lower electronic states (10 atoms): 32 s on 8 vCPUs (Intel Xeon).", "RPBE single point of a molecule in our DFT code, with a search for lower electronic states (10 atoms): 15 s on 8 vCPUs (Intel Xeon).", "rev-vdW-DF2 single points on 3 structures in our DFT code, with a search for lower electronic states, 4 runs (74 atoms): 821 to 3,087 s each on 16 vCPUs (AMD EPYC, Intel Xeon).", "optB88-vdW single points on 3 structures in our DFT code, with a search for lower electronic states, 4 runs (74 atoms): 903 to 1,924 s each on 16 vCPUs (AMD EPYC, Intel Xeon).", "RPBE single points on 3 structures in our DFT code, with a search for lower electronic states, 4 runs (74 atoms): 769 to 3,182 s each on 16 vCPUs (AMD EPYC, Intel Xeon).", "r²SCAN+rVV10 force constants by finite differences in our DFT code, 3 runs (74 atoms): 2,090 to 4,120 s each on 16 vCPUs (AMD EPYC, Intel Xeon).", "r²SCAN+rVV10 force constants by finite differences in our DFT code (10 atoms): 361 s on 8 vCPUs (Intel Xeon)."]}